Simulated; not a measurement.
{"material": "amorphous Ta₉₃Al₇ oxide", "family": "amorphous high-κ oxides", "design": {"base": "Ta", "second": "Al", "second_percent": 7, "third": null, "third_percent": 0, "fourth": null, "fourth_percent": 0, "nitrogen": 0}, "nominal_atomic_percent": {"Al": 2.04, "O": 70.85, "Ta": 27.11}, "method": "One cell of this glass, which learned potentials quenched from the melt and DFT then relaxed. One cell's values scatter about the glass's. Springs kept the hot anions from pairing. So fast a quench leaves more disorder than a real glass has, and the composition may really crystallise or unmix. VASP then calculated the cells in r²SCAN+rVV10 at one k-point, without spin. A cell counts as relaxed if no force is over 0.15 eV/Å. A learned potential proposes how the ions follow a strain or a field, and directions in which it slides are pinned. That can leave one cell's modulus a fifth too high. The moduli are Voigt's averages, an upper bound. Neighbours are counted within 1.32 times the cation's usual distance to its three nearest anions, and their means are over the cations. The mean bond length averages each kind of bond's median. The formation energy is from the elements' crystals and molecules, whose runs had their own cutoff and k-meshes, with no correction. The electrons' responses are plain r²SCAN's. The spectrum is of independent electrons on a finer mesh, with the empty bands raised by HSE06's shift. Tauc's line is fitted where α is 30,000 to 200,000 per cm, and no gap is given where it ends well below the cells' lowest transitions. The index is at 633 nm, from ε∞ in a finite field, with that spectrum's dispersion.", "check_against_measurements": {"summary": "Against measurements on dense films and bulk glasses of oxides and oxynitrides, this method's mean error, and its root-mean-square error in a change, were: density 1% low and 5% (45 cases); Young's modulus 18% low and 21% (29 cases); index 1% high and 3% (34 cases); dielectric constant κ 3% low and 37% (76 cases); Tauc gap 13% low and 23% (31 cases, and 1 with no value). Over amorphous materials of all sorts, they were 1% high and 2% for 50 bond lengths, and 1% high and 13% for 53 coordination numbers. No formation energy or thermal conductivity was compared.", "properties": {"density": {"bar": "met", "least_change_taken_as_resolved": "12%"}, "Young's modulus": {"bar": "missed, with an error in a change of 21% (23% among films), against a bar of 11% and 64% for predicting no change", "least_change_taken_as_resolved": "26%"}, "refractive index": {"bar": "missed, with an error in a change of 4.1% among films, against a bar of 3.5% and 19% for predicting no change", "least_change_taken_as_resolved": "7%"}, "dielectric constant κ": {"bar": "missed, with an error in a change of 37% (45% among films), against a bar of 15% and 90% for predicting no change", "least_change_taken_as_resolved": "57%"}, "Tauc gap": {"bar": "missed, with an error in a change of 23%, against a bar of 9% and 39% for predicting no change", "least_change_taken_as_resolved": "26%"}, "mean bond length": {"bar": "missed, with an error in a change of 2.7% among films, against a bar of 2% and 22% for predicting no change", "least_change_taken_as_resolved": "4%"}, "mean coordination number": {"bar": "missed, with an error in a change of 13% (15% among films), against a bar of 10% and 69% for predicting no change", "least_change_taken_as_resolved": "17%"}}}, "atoms_in_the_cell": {"Al": 2, "O": 73, "Ta": 28}, "density_g_per_cm3": 6.903, "youngs_modulus_gpa": 86.259, "mean_coordination": 5.5, "mean_bond_length_angstrom": 1.948, "formation_energy_ev_per_atom": -3.023, "bulk_modulus_gpa": 61.084, "shear_modulus_gpa": 34.104, "failures": [], "structure_from_the_learned_potential": {"cubic_cell_side_angstrom": 11.536, "positions_angstrom": {"Al": [[1.761, 3.095, 4.956], [2.508, 0.614, 8.942]], "O": [[3.92, 8.984, 8.682], [4.617, 1.647, 4.923], [8.977, 5.842, 11.32], [8.477, 2.12, 8.048], [7.072, 4.169, 10.319], [2.545, 4.056, 6.205], [0.644, 2.343, 0.586], [7.231, 4.408, 7.96], [0.886, 9.511, 10.74], [2.119, 2.153, 9.732], [9.926, 3.781, 1.432], [6.872, 4.162, 4.509], [4.788, 6.122, 1.747], [4.017, 3.868, 11.301], [8.726, 7.56, 1.858], [3.284, 1.623, 0.823], [8.976, 3.943, 6.126], [6.199, 1.706, 7.229], [8.458, 11.095, 3.757], [8.554, 10.981, 6.997], [5.374, 11.296, 0.422], [8.099, 10.509, 0.808], [6.239, 1.199, 2.621], [5.564, 5.911, 10.836], [9.735, 4.907, 9.014], [11.367, 6.898, 10.635], [1.304, 9.132, 6.29], [6.312, 2.382, 0.201], [5.282, 3.949, 6.425], [1.672, 10.682, 1.401], [9.438, 2.489, 3.671], [1.609, 8.319, 8.587], [6.846, 9.292, 2.769], [7.709, 9.0, 5.277], [10.955, 0.725, 2.296], [1.994, 7.209, 1.997], [2.959, 11.054, 10.344], [9.502, 2.576, 10.673], [6.477, 6.958, 4.01], [3.742, 1.027, 7.797], [4.753, 8.368, 5.941], [7.489, 1.738, 5.192], [4.322, 8.531, 3.159], [3.265, 10.594, 6.162], [3.832, 0.094, 2.688], [10.23, 8.627, 6.157], [2.679, 2.795, 3.471], [10.597, 7.172, 8.208], [7.691, 6.952, 9.031], [11.093, 6.156, 1.621], [5.08, 3.58, 2.289], [9.333, 5.494, 3.622], [9.304, 8.623, 10.473], [2.775, 6.845, 6.589], [8.5, 1.419, 1.468], [10.197, 9.564, 3.573], [10.615, 9.561, 1.179], [10.698, 9.981, 8.782], [4.875, 5.941, 7.963], [10.451, 0.283, 11.146], [1.226, 10.679, 4.072], [5.909, 10.873, 7.651], [7.424, 0.356, 9.991], [1.339, 11.344, 7.919], [4.322, 5.459, 4.468], [0.231, 3.921, 4.716], [5.63, 10.716, 4.976], [1.539, 1.505, 5.627], [10.866, 11.204, 5.837], [1.52, 4.713, 0.012], [2.611, 7.301, 11.046], [3.785, 9.233, 0.422], [7.183, 5.009, 1.738]], "Ta": [[2.303, 2.933, 11.355], [8.626, 9.375, 2.223], [3.754, 7.686, 1.666], [4.287, 1.925, 3.103], [11.44, 8.72, 7.666], [4.763, 0.34, 6.4], [5.744, 4.234, 0.431], [5.942, 5.355, 3.38], [0.995, 6.411, 0.427], [7.399, 0.409, 8.075], [7.036, 3.317, 6.305], [9.935, 4.017, 4.562], [1.214, 11.286, 5.995], [2.635, 8.995, 10.136], [7.912, 1.286, 3.453], [9.535, 6.852, 9.795], [8.623, 3.521, 9.338], [3.461, 11.208, 0.885], [3.887, 5.277, 6.284], [9.309, 10.042, 5.432], [7.008, 0.608, 0.323], [10.617, 10.024, 10.795], [9.242, 5.65, 1.652], [0.166, 10.617, 2.567], [5.946, 8.946, 4.49], [10.33, 2.029, 0.809], [3.154, 8.658, 6.937], [6.301, 5.725, 9.127]]}}, "structure_relaxed_by_dft": {"cubic_cell_side_angstrom": 11.48, "positions_angstrom": {"Al": [[1.704, 3.07, 4.954], [2.433, 0.542, 8.886]], "O": [[3.898, 8.852, 8.661], [4.607, 1.621, 4.896], [8.934, 5.794, 11.226], [8.49, 2.149, 8.02], [7.027, 4.18, 10.234], [2.53, 3.941, 6.236], [0.674, 2.313, 0.639], [7.22, 4.427, 7.907], [0.768, 9.43, 10.678], [2.038, 2.077, 9.679], [9.898, 3.81, 1.516], [6.841, 4.082, 4.451], [4.73, 6.034, 1.709], [4.018, 3.813, 11.141], [8.607, 7.551, 1.853], [3.309, 1.616, 0.869], [8.948, 3.94, 6.086], [6.185, 1.711, 7.261], [8.445, 11.021, 3.729], [8.513, 10.957, 6.821], [5.37, 11.268, 0.371], [8.103, 10.487, 0.788], [6.199, 1.194, 2.619], [5.554, 5.94, 10.788], [9.745, 4.98, 8.834], [11.342, 6.677, 10.534], [1.375, 9.01, 6.149], [6.32, 2.396, 0.179], [5.278, 3.906, 6.394], [1.665, 10.635, 1.37], [9.393, 2.467, 3.706], [1.543, 8.402, 8.497], [6.728, 9.323, 2.679], [7.694, 8.85, 5.119], [10.889, 0.733, 2.336], [1.959, 7.223, 2.024], [2.903, 10.969, 10.295], [9.513, 2.721, 10.654], [6.383, 6.906, 3.931], [3.656, 0.967, 7.731], [4.701, 8.245, 5.839], [7.456, 1.675, 5.225], [4.273, 8.5, 3.103], [3.304, 10.519, 6.101], [3.843, 0.026, 2.695], [10.126, 8.443, 6.188], [2.625, 2.718, 3.489], [10.584, 7.572, 8.297], [7.675, 6.978, 8.936], [10.989, 6.235, 1.633], [5.018, 3.549, 2.252], [9.206, 5.513, 3.6], [9.259, 8.561, 10.524], [2.713, 6.723, 6.619], [8.454, 1.461, 1.488], [10.185, 9.479, 3.6], [10.518, 9.544, 1.219], [10.443, 10.218, 8.805], [4.843, 5.907, 7.913], [10.363, 0.375, 11.178], [1.226, 10.653, 4.04], [5.933, 10.829, 7.666], [7.49, 0.363, 9.942], [1.341, 11.035, 7.905], [4.263, 5.345, 4.439], [0.244, 3.976, 4.657], [5.63, 10.627, 4.998], [1.397, 1.497, 5.641], [10.98, 10.761, 6.126], [1.583, 4.656, 0.169], [2.593, 7.275, 11.03], [3.785, 9.196, 0.405], [7.129, 4.969, 1.707]], "Ta": [[2.313, 2.882, 11.296], [8.563, 9.359, 2.239], [3.714, 7.621, 1.607], [4.246, 1.896, 3.062], [11.396, 9.121, 7.56], [4.813, 0.347, 6.394], [5.716, 4.248, 0.379], [5.873, 5.271, 3.335], [0.981, 6.358, 0.462], [7.45, 0.419, 8.024], [7.042, 3.299, 6.275], [9.889, 4.054, 4.507], [1.39, 11.166, 5.889], [2.562, 8.955, 10.066], [7.872, 1.273, 3.459], [9.544, 6.863, 9.679], [8.638, 3.596, 9.266], [3.489, 11.117, 0.888], [3.854, 5.188, 6.268], [9.268, 9.85, 5.387], [7.015, 0.635, 0.303], [10.468, 10.046, 10.73], [9.156, 5.657, 1.615], [0.151, 10.561, 2.506], [5.873, 8.869, 4.384], [10.294, 2.057, 0.844], [3.131, 8.524, 6.9], [6.294, 5.751, 9.062]]}}, "run_times": ["melt and quench on the learned potential PET-MAD-S 1.6 (with VASP's single points, to correct its pressure), 6 runs (103 atoms): 6,768 to 9,051 s each on 4 vCPUs (AMD EPYC).", "r²SCAN+rVV10 relaxation in VASP, 6 runs (103 atoms): 595 to 1,066 s each on 16 vCPUs (AMD EPYC, Intel Xeon).", "r²SCAN response to a field in VASP, 4 runs (103 atoms): 1,440 to 2,618 s each on 16 vCPUs (AMD EPYC, Intel Xeon).", "r²SCAN+rVV10 force constants in VASP, 4 runs (103 atoms): 413 to 723 s each on 16 vCPUs (AMD EPYC, Intel Xeon).", "r²SCAN+rVV10 elastic constants in VASP, 6 runs (103 atoms): 792 to 1,484 s each on 16 vCPUs (AMD EPYC, Intel Xeon).", "HSE06 levels in VASP, 4 runs (103 atoms): 305 to 425 s each on 16 vCPUs (AMD EPYC, Intel Xeon).", "r²SCAN optical spectrum in VASP, 4 runs (103 atoms): 471 to 1,078 s each on 16 vCPUs (AMD EPYC, Intel Xeon)."]}